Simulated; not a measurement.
{"formula": "ZnTiN2", "space_group": "Pna2_1", "property": "Pockels effect", "method": {"name": "r²SCAN perturbation theory for χ⁽²⁾, the Raman tensors, the Born charges and the vibrations at Γ, in a clamped cell at 0 K and at low optical frequency", "program": "The DFT code, with our own scripts for combining those by Veithen, Gonze and Ghosez's formula", "known_error": "In our tests on ten bulk crystals with gaps over 1.5 eV in r²SCAN, a main entry was typically 16% from the measured one and 0.6 to 1.3 times it, but three or four times off against films of AlN and GaN, and other entries were rougher."}, "notes": ["r is in Voigt's notation, with x, y and z along a, b and c. Symmetry gives the entries that aren't listed, and all change sign in the inverted crystal.", "Each largest value is over all polarisations of the light and directions of the field. The field's sense, which isn't given, is the one that makes r positive, and its parts' signs follow that.", "A field E changes the refractive index n by −n³rE/2.", "The remaining notes are on the crystal's structure and ground state.", "The gap in r²SCAN is typically 20 to 30% too narrow, by our tests."], "caution": "The crystal's structure or ground state is in some doubt; see the notes after the results.", "values": {"largest_r_pm_per_V": 4.79, "largest_n3r_pm_per_V": 98.9, "largest_n3r_over_the_permittivity_along_the_field_pm_per_V": 5.95, "of_the_largest_r": {"light_polarised": "along c", "field": "along c", "electrons_part_pm_per_V": 3.04, "ions_part_pm_per_V": 1.75, "clamped_permittivity_along_the_field": 16.6, "vibrations_that_give_most": [{"frequency_cm-1": 619, "part_pm_per_V": 0.54, "kinetic_energy": "98% on N"}, {"frequency_cm-1": 582, "part_pm_per_V": 0.54, "kinetic_energy": "84% on N and 16% on Ti"}, {"frequency_cm-1": 559, "part_pm_per_V": 0.3, "kinetic_energy": "72% on N and 28% on Ti"}]}, "r_pm_per_V": {"r33": 4.79, "r23": -3.54, "r42": -2.79, "r51": -2.72, "r13": -2.53}, "electrons_parts_pm_per_V": {"r33": 3.04, "r23": -2.01, "r42": -1.88, "r51": -1.64, "r13": -1.71}, "ions_parts_pm_per_V": {"r33": 1.75, "r23": -1.53, "r42": -0.91, "r51": -1.08, "r13": -0.82}, "refractive_indices_for_light_polarised": {"along a": 2.685, "along b": 2.652, "along c": 2.743}}, "structure": {"cell": {"a": 5.653, "b": 6.525, "c": 5.189}, "sites": [["Zn", "4a", 0.0867, 0.124, 0], ["Ti", "4a", 0.0835, 0.6258, 0.0008], ["N", "4a", 0.0709, 0.6147, 0.6301], ["N", "4a", 0.0896, 0.1349, 0.6058]], "relaxed_in": "r²SCAN", "starting_structure": "a calculated one from the Materials Project"}, "ground_state": {"method": "r²SCAN", "program": "dft", "energy_above_hull_meV_per_atom": 0, "magnetic_order": "none"}, "notes_on_the_results": {"notes": ["The electrons' response keeps r²SCAN's own gap, which is about 2.9 eV on its k-mesh, though a mesh can miss the band edges. The cell is clamped, as above its acoustic resonances, so the part that a piezoelectric strain adds is left out.", "The product n³r is largest for about the same light and field as r.", "The ratio of n³r to the clamped permittivity along the field is largest for about the same light and field as r.", "The remaining notes are on the crystal's structure and ground state.", "Only estimates put some other structures of this formula higher, so one may still be lower. They rest partly on a stored DFT result in the DFT code's r²SCAN, and partly on a structure that a learned potential relaxed, and DFT didn't."]}, "run_times": {"this_property": ["r²SCAN DFPT Raman tensors and χ⁽²⁾ with their ground state (16 atoms, 3×3×3 k-mesh, 150-point k-mesh for the density and further k-points of its own for the field's response): 78 s on 16 vCPUs (AMD EPYC).", "r²SCAN DFPT Γ-point phonons, permittivity and Born charges with their ground state (16 atoms, 48 k-points, further k-points of its own for the field's response): 41 s on 16 vCPUs (AMD EPYC).", "Together these used 32 vCPU-minutes."]}}